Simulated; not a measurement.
{"material": "amorphous Si₉₄Y₆ oxynitride with 78% N", "family": "silicate glasses and oxynitrides", "design": {"base": "Si", "second": "Y", "second_percent": 6, "third": null, "third_percent": 0, "fourth": null, "fourth_percent": 0, "nitrogen": 78}, "nominal_atomic_percent": {"N": 45.73, "O": 12.9, "Si": 38.89, "Y": 2.48}, "method": "One cell of this glass, which learned potentials quenched from the melt and DFT then relaxed. One cell's values scatter about the glass's. Springs kept the hot anions from pairing. So fast a quench leaves more disorder than a real glass has, and the composition may really crystallise or unmix. VASP then calculated the cells in r²SCAN+rVV10 at one k-point, without spin. A cell counts as relaxed if no force is over 0.15 eV/Å. A learned potential proposes how the ions follow a strain or a field, and directions in which it slides are pinned. That can leave one cell's modulus a fifth too high. The moduli are Voigt's averages, an upper bound. Neighbours are counted within 1.32 times the cation's usual distance to its three nearest anions, and their means are over the cations. The mean bond length averages each kind of bond's median. The formation energy is from the elements' crystals and molecules, whose runs had their own cutoff and k-meshes, with no correction. The electrons' responses are plain r²SCAN's. The spectrum is of independent electrons on a finer mesh, with the empty bands raised by HSE06's shift. Tauc's line is fitted where α is 30,000 to 200,000 per cm, and no gap is given where it ends well below the cells' lowest transitions. The index is at 633 nm, from ε∞ in a finite field, with that spectrum's dispersion.", "check_against_measurements": {"summary": "Against measurements on dense films and bulk glasses of oxides and oxynitrides, this method's mean error, and its root-mean-square error in a change, were: density 1% low and 5% (45 cases); Young's modulus 18% low and 21% (29 cases); index 1% high and 3% (34 cases); dielectric constant κ 3% low and 37% (76 cases); Tauc gap 13% low and 23% (31 cases, and 1 with no value). Over amorphous materials of all sorts, they were 1% high and 2% for 50 bond lengths, and 1% high and 13% for 53 coordination numbers. No formation energy or thermal conductivity was compared.", "properties": {"density": {"bar": "met", "least_change_taken_as_resolved": "12%"}, "Young's modulus": {"bar": "missed, with an error in a change of 21% (23% among films), against a bar of 11% and 64% for predicting no change", "least_change_taken_as_resolved": "26%"}, "refractive index": {"bar": "missed, with an error in a change of 4.1% among films, against a bar of 3.5% and 19% for predicting no change", "least_change_taken_as_resolved": "7%"}, "dielectric constant κ": {"bar": "missed, with an error in a change of 37% (45% among films), against a bar of 15% and 90% for predicting no change", "least_change_taken_as_resolved": "45%"}, "Tauc gap": {"bar": "missed, with an error in a change of 23%, against a bar of 9% and 39% for predicting no change", "least_change_taken_as_resolved": "26%"}, "mean bond length": {"bar": "missed, with an error in a change of 2.7% among films, against a bar of 2% and 22% for predicting no change", "least_change_taken_as_resolved": "4%"}, "mean coordination number": {"bar": "missed, with an error in a change of 13% (15% among films), against a bar of 10% and 69% for predicting no change", "least_change_taken_as_resolved": "17%"}}}, "atoms_in_the_cell": {"N": 45, "O": 13, "Si": 38, "Y": 3}, "density_g_per_cm3": 3.182, "youngs_modulus_gpa": 222.437, "mean_coordination": 4.146, "mean_bond_length_angstrom": 1.803, "formation_energy_ev_per_atom": -1.522, "static_dielectric_constant": 8.243, "refractive_index": 1.97, "tauc_gap_ev": 4.584, "bulk_modulus_gpa": 157.911, "shear_modulus_gpa": 87.904, "electronic_dielectric_constant": 3.772, "hse06_gap_between_levels_at_gamma_ev": 3.558, "failures": [], "structure_from_the_learned_potential": {"cubic_cell_side_angstrom": 10.435, "positions_angstrom": {"N": [[8.449, 4.705, 5.278], [7.217, 1.301, 3.528], [3.216, 3.818, 0.501], [5.974, 3.971, 4.208], [10.327, 0.505, 2.458], [1.278, 2.101, 10.28], [2.98, 9.7, 3.629], [10.356, 4.796, 0.477], [5.174, 7.097, 7.898], [9.617, 9.033, 7.796], [1.923, 6.809, 0.296], [5.403, 1.882, 6.95], [3.003, 2.32, 8.146], [0.657, 9.482, 5.315], [6.988, 5.82, 9.913], [7.208, 8.488, 9.426], [8.107, 6.731, 7.403], [9.05, 2.371, 10.075], [9.01, 9.685, 0.389], [7.101, 6.714, 4.397], [3.425, 3.267, 5.444], [2.931, 0.793, 5.578], [1.061, 4.809, 5.935], [3.285, 8.398, 6.161], [5.202, 3.377, 9.338], [4.765, 1.383, 3.667], [6.616, 1.271, 10.4], [0.576, 0.998, 7.534], [2.27, 1.905, 2.563], [5.532, 3.122, 1.73], [9.77, 7.108, 5.115], [9.101, 0.83, 5.803], [7.97, 4.873, 2.287], [5.802, 9.192, 3.065], [8.424, 9.185, 3.944], [3.926, 8.691, 1.094], [7.621, 0.465, 8.169], [7.475, 7.469, 1.707], [9.498, 7.245, 9.945], [0.629, 2.509, 4.599], [0.554, 3.611, 8.359], [3.094, 5.026, 8.122], [4.1, 5.811, 5.596], [0.552, 6.329, 8.276], [6.509, 10.234, 5.525]], "O": [[0.206, 5.245, 3.261], [5.335, 5.725, 1.601], [3.264, 8.756, 9.052], [0.1, 8.365, 2.613], [5.115, 9.81, 7.818], [9.943, 2.981, 2.286], [4.084, 7.332, 3.55], [1.411, 9.491, 0.502], [1.81, 6.893, 4.48], [3.982, 1.305, 0.393], [7.565, 3.029, 8.032], [5.693, 4.632, 7.109], [3.585, 4.566, 3.16]], "Si": [[8.283, 8.072, 0.352], [10.23, 10.277, 6.653], [8.046, 0.225, 4.744], [3.692, 1.951, 6.589], [4.358, 4.443, 1.704], [0.576, 1.904, 3.011], [7.376, 5.011, 3.974], [1.381, 1.976, 8.523], [0.5, 5.968, 4.692], [0.119, 9.604, 1.472], [4.385, 4.455, 4.607], [7.771, 1.84, 9.213], [2.366, 9.63, 5.297], [6.241, 0.368, 7.081], [4.133, 8.464, 7.676], [6.828, 6.883, 8.653], [9.697, 4.614, 2.075], [4.454, 5.682, 7.251], [2.549, 8.305, 0.168], [9.596, 7.317, 8.189], [3.151, 0.977, 3.767], [2.615, 2.196, 0.891], [10.427, 3.326, 10.027], [6.923, 5.871, 1.123], [5.856, 0.156, 3.99], [4.123, 8.719, 2.73], [8.288, 6.384, 5.704], [3.539, 3.724, 9.181], [5.964, 2.533, 3.274], [1.781, 3.476, 5.175], [1.363, 5.014, 7.677], [8.477, 9.622, 8.935], [5.977, 3.243, 7.828], [0.492, 6.305, 10.137], [7.185, 8.082, 3.314], [10.047, 8.585, 4.199], [5.354, 2.316, 0.257], [3.333, 7.131, 4.951]], "Y": [[8.459, 1.302, 1.534], [9.51, 2.947, 6.405], [5.271, 9.74, 10.2]]}}, "structure_relaxed_by_dft": {"cubic_cell_side_angstrom": 10.427, "positions_angstrom": {"N": [[8.437, 4.696, 5.287], [7.209, 1.298, 3.525], [3.227, 3.81, 0.501], [5.966, 3.963, 4.213], [10.318, 0.502, 2.444], [1.283, 2.1, 10.267], [2.988, 9.691, 3.635], [10.348, 4.793, 0.477], [5.172, 7.104, 7.893], [9.614, 9.034, 7.791], [1.933, 6.785, 0.285], [5.41, 1.891, 6.934], [3.017, 2.314, 8.149], [0.65, 9.48, 5.307], [6.967, 5.825, 9.914], [7.207, 8.482, 9.421], [8.092, 6.745, 7.398], [9.053, 2.366, 10.066], [9.002, 9.676, 0.39], [7.099, 6.704, 4.393], [3.421, 3.252, 5.434], [2.931, 0.784, 5.589], [1.059, 4.798, 5.919], [3.287, 8.39, 6.156], [5.208, 3.376, 9.325], [4.756, 1.376, 3.662], [6.618, 1.286, 10.396], [0.566, 1.008, 7.528], [2.268, 1.901, 2.557], [5.504, 3.123, 1.738], [9.765, 7.101, 5.124], [9.089, 0.834, 5.802], [7.956, 4.859, 2.286], [5.796, 9.18, 3.049], [8.419, 9.171, 3.946], [3.916, 8.684, 1.083], [7.617, 0.471, 8.161], [7.478, 7.456, 1.715], [9.496, 7.244, 9.935], [0.622, 2.492, 4.591], [0.574, 3.609, 8.355], [3.095, 5.015, 8.102], [4.099, 5.809, 5.597], [0.551, 6.322, 8.265], [6.506, 10.216, 5.519]], "O": [[0.194, 5.25, 3.251], [5.326, 5.725, 1.616], [3.259, 8.768, 9.04], [0.099, 8.349, 2.61], [5.118, 9.815, 7.82], [9.927, 2.974, 2.281], [4.087, 7.32, 3.541], [1.395, 9.469, 0.489], [1.808, 6.888, 4.477], [3.987, 1.299, 0.396], [7.574, 3.03, 8.021], [5.697, 4.638, 7.102], [3.567, 4.564, 3.172]], "Si": [[8.271, 8.057, 0.354], [10.22, 10.273, 6.648], [8.043, 0.226, 4.736], [3.693, 1.948, 6.588], [4.339, 4.449, 1.714], [0.575, 1.898, 3.006], [7.366, 5.0, 3.978], [1.394, 1.975, 8.513], [0.497, 5.958, 4.688], [0.11, 9.589, 1.467], [4.379, 4.449, 4.616], [7.77, 1.844, 9.203], [2.359, 9.619, 5.298], [6.247, 0.378, 7.069], [4.133, 8.469, 7.666], [6.817, 6.887, 8.65], [9.683, 4.608, 2.071], [4.457, 5.685, 7.249], [2.541, 8.292, 0.158], [9.592, 7.316, 8.173], [3.143, 0.982, 3.774], [2.612, 2.191, 0.888], [10.424, 3.325, 10.017], [6.912, 5.86, 1.131], [5.837, 0.145, 3.99], [4.116, 8.707, 2.722], [8.278, 6.381, 5.703], [3.542, 3.722, 9.172], [5.952, 2.528, 3.275], [1.78, 3.47, 5.143], [1.37, 5.01, 7.662], [8.472, 9.622, 8.931], [5.983, 3.249, 7.818], [0.493, 6.3, 10.125], [7.179, 8.074, 3.316], [10.038, 8.574, 4.198], [5.354, 2.331, 0.257], [3.335, 7.122, 4.943]], "Y": [[8.454, 1.306, 1.529], [9.51, 2.942, 6.41], [5.248, 9.751, 10.184]]}}, "run_times": ["melt and quench on the learned potential PET-MAD-S 1.6 (with VASP's single points, to correct its pressure), 6 runs (97 to 104 atoms): 3,525 to 8,455 s each on 4 vCPUs (AMD EPYC, Intel Xeon).", "r²SCAN+rVV10 relaxation in VASP, 6 runs (97 to 104 atoms): 197 to 677 s each on 16 vCPUs (AMD EPYC, Intel Xeon).", "r²SCAN response to a field in VASP, 4 runs (97 to 104 atoms): 848 to 1,263 s each on 16 vCPUs (AMD EPYC, Intel Xeon).", "r²SCAN+rVV10 force constants in VASP, 4 runs (97 to 104 atoms): 382 to 638 s each on 16 vCPUs (AMD EPYC, Intel Xeon).", "r²SCAN+rVV10 elastic constants in VASP, 6 runs (97 to 104 atoms): 753 to 844 s each on 16 vCPUs (AMD EPYC, Intel Xeon).", "HSE06 levels in VASP, 4 runs (97 to 104 atoms): 125 to 232 s each on 16 vCPUs (AMD EPYC, Intel Xeon).", "r²SCAN optical spectrum in VASP, 4 runs (97 to 104 atoms): 355 to 793 s each on 16 vCPUs (AMD EPYC, Intel Xeon)."]}